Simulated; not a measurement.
{"material": "amorphous Al₀.₆Sn₀.₄O₁.₀₃N₀.₄₄ on GaN", "family": "amorphous insulators on GaN and silicon carbide", "design": {"channel": "GaN", "host": "Al", "guest": "Sn", "share": 0.4, "nitrogen": 0.3}, "what": "one periodic stack of amorphous Al₀.₆Sn₀.₄O₁.₀₃N₀.₄₄ and GaN(0001), with two interfaces", "formula": "Al32Ga120Sn21H18N146O60", "method": "Quenched from the melt with the learned potential PET-MAD, and partly relaxed in r²SCAN with the channel's inner planes held. The barriers use this stack's line-up, HSE06 edges for the channel, and dielectric-dependent PBE0 edges for the vibrating glass. The channel is two mirrored halves, whose backs are capped with hydrogen and face each other across a gap.", "check_against_measurements": {"summary": "Barriers for holes were compared with 18 photoemission values from three groups, mostly of simple oxides on GaN. A change of insulator within one group's values was 0.63 eV off, against 1.03 eV for predicting no change, but among the metal oxides alone it was hardly better than predicting no change. Barriers for electrons failed the same check (1.6 eV off, no better than no change), and oxynitrides, the interface's own dipole and the other properties are unchecked.", "properties": {"barrier for holes": {"bar": "missed, with an error in a change of 0.63 eV, where 0.5 was allowed and predicting no change gives 1.03", "least_change_taken_as_resolved": "0.65 eV"}}, "failed": {"barrier for electrons": "an error in a change of 1.63 eV, against a bar of 0.50 and 1.60 for predicting no change"}}, "caveats": ["By our own rule, a cell is partly crystallised if its cations' strongest Bragg peak is over half a perfect crystal's. Glassy ones have 0.15 to 0.4 of it, and some lie between.", "The hybrid's gaps of these glasses can miss those of real films by about 2 eV either way. Silica's is 9.9 eV against a measured 8.9 (Afanas'ev and Stesmans, 2000), and MgO's barriers on GaN are 2.3 eV for holes and 0.1 for electrons, against a measured 1.2 and 2.8 (Supardan and colleagues, 2019)."], "caution": "Some of these results are doubtful; see the notes after them.", "against_photoemission": "This very pair wasn't compared. In the check's Al₂O₃ on GaN, the insulator's conduction edge over the channel's valence edge is 0.13 eV above the median of 3 series of measurements (whose values span 0.8 eV), and the barrier for holes is within 0.1 eV of the median of 2 series of measurements (whose values span 0.8 eV). In the check's Al₀.₆₄Ti₀.₃₆O₁.₆₈ on GaN, the insulator's conduction edge over the channel's valence edge is 1.55 eV above one group's measured value, and the barrier for holes is 0.66 eV above one group's measured value. Nitrogen moves the valence edge, and this design may miss by another amount.", "quench_ps": 13.8, "partly_crystallised": false, "strongest_bragg_peak_of_the_cations": 0.257, "barriers_ev": {"electrons": null, "holes": null}, "r2scan_gap_at_one_k_point_ev": 0.159, "largest_force_left_ev_angstrom": 0.059, "structure_from_learned_potential": {"lattice_angstrom": [[9.567, 5.524, 0.0], [-9.567, 5.524, 0.0], [0.0, 0.0, 47.949]], "sites_fractional": [["Ga", 0.9976, 0.4931, 0.5864], ["Ga", 0.1685, 0.8327, 0.5858], ["Ga", 0.0014, 0.9965, 0.585], ["Ga", 0.1651, 0.3317, 0.5852], ["Ga", 0.3334, 0.6637, 0.5863], ["Ga", 0.3285, 0.1627, 0.5822], ["Ga", 0.4972, 0.4966, 0.5837], ["Ga", 0.6666, 0.8264, 0.5846], ["Ga", 0.5017, 0.0002, 0.5826], ["Ga", 0.6588, 0.324, 0.5837], ["Ga", 0.8305, 0.6589, 0.5882], ["Ga", 0.8349, 0.1598, 0.5868], ["N", 0.1633, 0.6629, 0.5731], ["N", 0.333, 0.9975, 0.5706], ["N", 0.1618, 0.1645, 0.571], ["N", 0.3312, 0.4973, 0.5714], ["N", 0.5013, 0.8309, 0.5718], ["N", 0.4966, 0.3297, 0.571], ["N", 0.6668, 0.6605, 0.5718], ["N", 0.8338, 0.9951, 0.5719], ["N", 0.6716, 0.1646, 0.5715], ["N", 0.8303, 0.4934, 0.5729], ["N", 0.998, 0.827, 0.5733], ["N", 0.9968, 0.3279, 0.5722], ["Ga", 0.1662, 0.666, 0.5318], ["Ga", 0.3329, 0.9992, 0.5303], ["Ga", 0.1653, 0.1667, 0.5305], ["Ga", 0.3328, 0.4998, 0.531], ["Ga", 0.5001, 0.8322, 0.531], ["Ga", 0.4999, 0.3334, 0.5303], ["Ga", 0.6674, 0.666, 0.5311], ["Ga", 0.8335, 0.9998, 0.5312], ["Ga", 0.6683, 0.1667, 0.5307], ["Ga", 0.8336, 0.5, 0.5317], ["Ga", 0.9994, 0.832, 0.5318], ["Ga", 0.9993, 0.3326, 0.5314], ["N", 0.0, 0.5, 0.5176], ["N", 0.1667, 0.8333, 0.5176], ["N", 0.0, 0.0, 0.5176], ["N", 0.1667, 0.3333, 0.5176], ["N", 0.3333, 0.6667, 0.5176], ["N", 0.3333, 0.1667, 0.5176], ["N", 0.5, 0.5, 0.5176], ["N", 0.6667, 0.8333, 0.5176], ["N", 0.5, 0.0, 0.5176], ["N", 0.6667, 0.3333, 0.5176], ["N", 0.8333, 0.6667, 0.5176], ["N", 0.8333, 0.1667, 0.5176], ["Ga", 0.0, 0.5, 0.4768], ["Ga", 0.1667, 0.8333, 0.4768], ["Ga", 0.0, 0.0, 0.4768], ["Ga", 0.1667, 0.3333, 0.4768], ["Ga", 0.3333, 0.6667, 0.4768], ["Ga", 0.3333, 0.1667, 0.4768], ["Ga", 0.5, 0.5, 0.4768], ["Ga", 0.6667, 0.8333, 0.4768], ["Ga", 0.5, 0.0, 0.4768], ["Ga", 0.6667, 0.3333, 0.4768], ["Ga", 0.8333, 0.6667, 0.4768], ["Ga", 0.8333, 0.1667, 0.4768], ["N", 0.1667, 0.6667, 0.4635], ["N", 0.3333, 1.0, 0.4635], ["N", 0.1667, 0.1667, 0.4635], ["N", 0.3333, 0.5, 0.4635], ["N", 0.5, 0.8333, 0.4635], ["N", 0.5, 0.3333, 0.4635], ["N", 0.6667, 0.6667, 0.4635], ["N", 0.8333, 1.0, 0.4635], ["N", 0.6667, 0.1667, 0.4635], ["N", 0.8333, 0.5, 0.4635], ["N", 0.0, 0.8333, 0.4635], ["N", 1.0, 0.3333, 0.4635], ["Ga", 0.1667, 0.6667, 0.4227], ["Ga", 0.3333, 1.0, 0.4227], ["Ga", 0.1667, 0.1667, 0.4227], ["Ga", 0.3333, 0.5, 0.4227], ["Ga", 0.5, 0.8333, 0.4227], ["Ga", 0.5, 0.3333, 0.4227], ["Ga", 0.6667, 0.6667, 0.4227], ["Ga", 0.8333, 1.0, 0.4227], ["Ga", 0.6667, 0.1667, 0.4227], ["Ga", 0.8333, 0.5, 0.4227], ["Ga", 0.0, 0.8333, 0.4227], ["Ga", 1.0, 0.3333, 0.4227], ["N", 0.0, 0.5, 0.4093], ["N", 0.1667, 0.8333, 0.4093], ["N", 0.0, 0.0, 0.4093], ["N", 0.1667, 0.3333, 0.4093], ["N", 0.3333, 0.6667, 0.4093], ["N", 0.3333, 0.1667, 0.4093], ["N", 0.5, 0.5, 0.4093], ["N", 0.6667, 0.8333, 0.4093], ["N", 0.5, 0.0, 0.4093], ["N", 0.6667, 0.3333, 0.4093], ["N", 0.8333, 0.6667, 0.4093], ["N", 0.8333, 0.1667, 0.4093], ["Ga", 0.0, 0.5, 0.3685], ["Ga", 0.1667, 0.8333, 0.3685], ["Ga", 0.0, 0.0, 0.3685], ["Ga", 0.1667, 0.3333, 0.3685], ["Ga", 0.3333, 0.6667, 0.3685], ["Ga", 0.3333, 0.1667, 0.3685], ["Ga", 0.5, 0.5, 0.3685], ["Ga", 0.6667, 0.8333, 0.3685], ["Ga", 0.5, 0.0, 0.3685], ["Ga", 0.6667, 0.3333, 0.3685], ["Ga", 0.8333, 0.6667, 0.3685], ["Ga", 0.8333, 0.1667, 0.3685], ["N", 0.1667, 0.6667, 0.3551], ["N", 0.3333, 1.0, 0.3551], ["N", 0.1667, 0.1667, 0.3551], ["N", 0.3333, 0.5, 0.3551], ["N", 0.5, 0.8333, 0.3551], ["N", 0.5, 0.3333, 0.3551], ["N", 0.6667, 0.6667, 0.3551], ["N", 0.8333, 1.0, 0.3551], ["N", 0.6667, 0.1667, 0.3551], ["N", 0.8333, 0.5, 0.3551], ["N", 0.0, 0.8333, 0.3551], ["N", 1.0, 0.3333, 0.3551], ["H", 0.3333, 1.0, 0.3339], ["H", 0.1667, 0.1667, 0.3339], ["H", 0.3333, 0.5, 0.3339], ["H", 0.5, 0.8333, 0.3339], ["H", 0.6667, 0.6667, 0.3339], ["H", 0.6667, 0.1667, 0.3339], ["H", 0.8333, 0.5, 0.3339], ["H", 0.0, 0.8333, 0.3339], ["H", 1.0, 0.3333, 0.3339], ["Ga", 0.9981, 0.5064, 0.9987], ["Ga", 0.1697, 0.8425, 0.9999], ["Ga", 0.9948, 0.0034, 0.0039], ["Ga", 0.1641, 0.3384, 0.0045], ["Ga", 0.3305, 0.6722, 0.002], ["Ga", 0.3326, 0.1725, 0.0009], ["Ga", 0.4985, 0.5095, 0.0011], ["Ga", 0.6666, 0.8437, 0.0001], ["Ga", 0.5015, 0.0101, 0.9978], ["Ga", 0.6681, 0.3451, 0.9979], ["Ga", 0.8294, 0.6716, 0.0018], ["Ga", 0.8323, 0.1789, 0.9985], ["N", 0.1635, 0.6712, 0.0132], ["N", 0.3366, 0.0072, 0.0134], ["N", 0.1652, 0.1703, 0.0143], ["N", 0.3323, 0.5056, 0.0146], ["N", 0.4974, 0.8409, 0.0126], ["N", 0.5, 0.342, 0.0128], ["N", 0.6659, 0.676, 0.014], ["N", 0.8297, 0.0102, 0.014], ["N", 0.6662, 0.1766, 0.0123], ["N", 0.8345, 0.5072, 0.0131], ["N", 0.998, 0.837, 0.0139], ["N", 0.9962, 0.3411, 0.0141], ["Ga", 0.1654, 0.6666, 0.0541], ["Ga", 0.3346, 0.0006, 0.054], ["Ga", 0.1673, 0.1668, 0.0551], ["Ga", 0.3341, 0.5011, 0.0551], ["Ga", 0.5001, 0.8352, 0.0539], ["Ga", 0.5009, 0.3344, 0.0538], ["Ga", 0.6669, 0.6681, 0.0546], ["Ga", 0.832, 0.0016, 0.0545], ["Ga", 0.6666, 0.1679, 0.0533], ["Ga", 0.8334, 0.5, 0.054], ["Ga", 0.0001, 0.8331, 0.0546], ["Ga", 0.9978, 0.3339, 0.0545], ["N", 0.0, 0.5, 0.0675], ["N", 0.1667, 0.8333, 0.0675], ["N", 0.0, 0.0, 0.0675], ["N", 0.1667, 0.3333, 0.0675], ["N", 0.3333, 0.6667, 0.0675], ["N", 0.3333, 0.1667, 0.0675], ["N", 0.5, 0.5, 0.0675], ["N", 0.6667, 0.8333, 0.0675], ["N", 0.5, 0.0, 0.0675], ["N", 0.6667, 0.3333, 0.0675], ["N", 0.8333, 0.6667, 0.0675], ["N", 0.8333, 0.1667, 0.0675], ["Ga", 0.0, 0.5, 0.1083], ["Ga", 0.1667, 0.8333, 0.1083], ["Ga", 0.0, 0.0, 0.1083], ["Ga", 0.1667, 0.3333, 0.1083], ["Ga", 0.3333, 0.6667, 0.1083], ["Ga", 0.3333, 0.1667, 0.1083], ["Ga", 0.5, 0.5, 0.1083], ["Ga", 0.6667, 0.8333, 0.1083], ["Ga", 0.5, 0.0, 0.1083], ["Ga", 0.6667, 0.3333, 0.1083], ["Ga", 0.8333, 0.6667, 0.1083], ["Ga", 0.8333, 0.1667, 0.1083], ["N", 0.1667, 0.6667, 0.1217], ["N", 0.3333, 1.0, 0.1217], ["N", 0.1667, 0.1667, 0.1217], ["N", 0.3333, 0.5, 0.1217], ["N", 0.5, 0.8333, 0.1217], ["N", 0.5, 0.3333, 0.1217], ["N", 0.6667, 0.6667, 0.1217], ["N", 0.8333, 1.0, 0.1217], ["N", 0.6667, 0.1667, 0.1217], ["N", 0.8333, 0.5, 0.1217], ["N", 0.0, 0.8333, 0.1217], ["N", 1.0, 0.3333, 0.1217], ["Ga", 0.1667, 0.6667, 0.1625], ["Ga", 0.3333, 1.0, 0.1625], ["Ga", 0.1667, 0.1667, 0.1625], ["Ga", 0.3333, 0.5, 0.1625], ["Ga", 0.5, 0.8333, 0.1625], ["Ga", 0.5, 0.3333, 0.1625], ["Ga", 0.6667, 0.6667, 0.1625], ["Ga", 0.8333, 1.0, 0.1625], ["Ga", 0.6667, 0.1667, 0.1625], ["Ga", 0.8333, 0.5, 0.1625], ["Ga", 0.0, 0.8333, 0.1625], ["Ga", 1.0, 0.3333, 0.1625], ["N", 0.0, 0.5, 0.1758], ["N", 0.1667, 0.8333, 0.1758], ["N", 0.0, 0.0, 0.1758], ["N", 0.1667, 0.3333, 0.1758], ["N", 0.3333, 0.6667, 0.1758], ["N", 0.3333, 0.1667, 0.1758], ["N", 0.5, 0.5, 0.1758], ["N", 0.6667, 0.8333, 0.1758], ["N", 0.5, 0.0, 0.1758], ["N", 0.6667, 0.3333, 0.1758], ["N", 0.8333, 0.6667, 0.1758], ["N", 0.8333, 0.1667, 0.1758], ["Ga", 0.0, 0.5, 0.2167], ["Ga", 0.1667, 0.8333, 0.2167], ["Ga", 0.0, 0.0, 0.2167], ["Ga", 0.1667, 0.3333, 0.2167], ["Ga", 0.3333, 0.6667, 0.2167], ["Ga", 0.3333, 0.1667, 0.2167], ["Ga", 0.5, 0.5, 0.2167], ["Ga", 0.6667, 0.8333, 0.2167], ["Ga", 0.5, 0.0, 0.2167], ["Ga", 0.6667, 0.3333, 0.2167], ["Ga", 0.8333, 0.6667, 0.2167], ["Ga", 0.8333, 0.1667, 0.2167], ["N", 0.1667, 0.6667, 0.23], ["N", 0.3333, 1.0, 0.23], ["N", 0.1667, 0.1667, 0.23], ["N", 0.3333, 0.5, 0.23], ["N", 0.5, 0.8333, 0.23], ["N", 0.5, 0.3333, 0.23], ["N", 0.6667, 0.6667, 0.23], ["N", 0.8333, 1.0, 0.23], ["N", 0.6667, 0.1667, 0.23], ["N", 0.8333, 0.5, 0.23], ["N", 0.0, 0.8333, 0.23], ["N", 1.0, 0.3333, 0.23], ["H", 0.3333, 1.0, 0.2513], ["H", 0.1667, 0.1667, 0.2513], ["H", 0.3333, 0.5, 0.2513], ["H", 0.5, 0.8333, 0.2513], ["H", 0.6667, 0.6667, 0.2513], ["H", 0.6667, 0.1667, 0.2513], ["H", 0.8333, 0.5, 0.2513], ["H", 0.0, 0.8333, 0.2513], ["H", 1.0, 0.3333, 0.2513], ["N", 0.6831, 0.1477, 0.8636], ["N", 0.2707, 0.9395, 0.7325], ["Al", 0.6822, 0.0287, 0.944], ["N", 0.8533, 0.6155, 0.8034], ["Sn", 0.8271, 0.853, 0.9382], ["Al", 0.3393, 0.9971, 0.769], ["O", 0.1394, 0.3381, 0.9658], ["O", 0.2998, 0.1623, 0.6202], ["N", 0.9713, 0.2072, 0.8697], ["O", 0.9803, 0.0161, 0.9649], ["Al", 0.3129, 0.5062, 0.6432], ["Al", 0.9058, 0.8573, 0.6897], ["Al", 0.0354, 0.494, 0.7327], ["O", 0.3416, 0.3822, 0.6646], ["O", 0.0795, 0.3464, 0.8169], ["Al", 0.3187, 0.2299, 0.8398], ["O", 0.6944, 0.8703, 0.8657], ["Sn", 0.5038, 0.2036, 0.9371], ["Sn", 0.1541, 0.285, 0.8912], ["Al", 0.6954, 0.8739, 0.8274], ["N", 0.9297, 0.3909, 0.7668], ["Al", 0.007, 0.1788, 0.9512], ["O", 0.3463, 0.0768, 0.9123], ["Al", 0.1733, 0.0044, 0.6412], ["Al", 0.4576, 0.5531, 0.8007], ["Al", 0.1907, 0.5305, 0.8289], ["N", 0.5331, 0.0327, 0.7649], ["Sn", 0.681, 0.2342, 0.7567], ["N", 0.8322, 0.1293, 0.6277], ["O", 0.8849, 0.4164, 0.8472], ["N", 0.9476, 0.7284, 0.8245], ["O", 0.5114, 0.0162, 0.6212], ["Sn", 0.7539, 0.617, 0.843], ["Al", 0.4952, 0.6924, 0.9474], ["O", 0.8138, 0.6668, 0.9611], ["O", 0.1484, 0.1398, 0.8246], ["O", 0.2957, 0.4819, 0.7741], ["O", 0.6204, 0.2885, 0.6231], ["Al", 0.5985, 0.9173, 0.7495], ["O", 0.5175, 0.3917, 0.919], ["N", 0.2381, 0.216, 0.7217], ["O", 0.5172, 0.5525, 0.9625], ["O", 0.7079, 0.8208, 0.6225], ["Al", 0.3295, 0.5846, 0.8905], ["O", 0.1331, 0.9236, 0.7857], ["O", 0.7902, 0.6787, 0.7477], ["Sn", 0.2099, 0.0344, 0.7047], ["Sn", 0.9672, 0.1208, 0.7261], ["Al", 0.6661, 0.114, 0.6441], ["O", 0.4836, 0.487, 0.6231], ["Sn", 0.3642, 0.8417, 0.642], ["Sn", 0.1797, 0.0102, 0.936], ["O", 0.786, 0.2803, 0.664], ["Sn", 0.8838, 0.4481, 0.8057], ["Sn", 0.4288, 0.3396, 0.7448], ["Al", 0.1181, 0.78, 0.8052], ["N", 0.614, 0.3399, 0.7301], ["Al", 0.5009, 0.4242, 0.8838], ["O", 0.7747, 0.0596, 0.7396], ["Sn", 0.4449, 0.2943, 0.6472], ["O", 0.6228, 0.4357, 0.6675], ["N", 0.8161, 0.6289, 0.6279], ["N", 0.181, 0.503, 0.867], ["O", 0.2054, 0.8754, 0.6242], ["Al", 0.4257, 0.7932, 0.7995], ["O", 0.4138, 0.3916, 0.8231], ["N", 0.3545, 0.1791, 0.7767], ["O", 0.559, 0.9186, 0.8215], ["O", 0.3655, 0.6335, 0.8198], ["O", 0.0996, 0.603, 0.8109], ["Sn", 0.7897, 0.4454, 0.6439], ["O", 0.7927, 0.9118, 0.674], ["O", 0.0701, 0.9274, 0.6729], ["O", 0.0535, 0.1506, 0.7702], ["N", 0.546, 0.4746, 0.7778], ["O", 0.3038, 0.8529, 0.7957], ["O", 0.3299, 0.1687, 0.9624], ["O", 0.6703, 0.228, 0.9148], ["N", 0.6578, 0.6967, 0.8153], ["O", 0.6734, 0.6804, 0.9176], ["Al", 0.8466, 0.9734, 0.6379], ["O", 0.3207, 0.2839, 0.875], ["N", 0.6562, 0.4381, 0.8671], ["Al", 0.7738, 0.0577, 0.877], ["O", 0.524, 0.6708, 0.6681], ["O", 0.9619, 0.4533, 0.6255], ["N", 0.6786, 0.3744, 0.9583], ["N", 0.8448, 0.1905, 0.9567], ["N", 0.5065, 0.8075, 0.7176], ["O", 0.3263, 0.6425, 0.9626], ["O", 0.9825, 0.9522, 0.7204], ["Al", 0.0042, 0.1706, 0.832], ["Sn", 0.761, 0.5413, 0.7187], ["Sn", 0.3271, 0.8155, 0.7135], ["N", 0.6675, 0.2922, 0.7995], ["O", 0.4002, 0.4965, 0.7233], ["Sn", 0.0069, 0.6934, 0.9422], ["O", 0.0723, 0.3475, 0.7296], ["O", 0.8997, 0.4037, 0.9013], ["O", 0.0113, 0.9978, 0.6251], ["Sn", 0.2277, 0.3655, 0.6981], ["N", 0.0037, 0.5057, 0.9553], ["O", 0.0981, 0.1547, 0.9229], ["Al", 0.6004, 0.8383, 0.6834], ["O", 0.1713, 0.4719, 0.6712], ["O", 0.8465, 0.0335, 0.8227], ["N", 0.3409, 0.6665, 0.6251], ["O", 0.4774, 0.5722, 0.8776], ["Sn", 0.5912, 0.1181, 0.8267], ["O", 0.256, 0.8052, 0.6763], ["N", 0.9906, 0.8461, 0.918], ["Al", 0.1634, 0.0928, 0.7875], ["Al", 0.6028, 0.7424, 0.8914], ["Al", 0.7189, 0.6341, 0.7808], ["Al", 0.3931, 0.6271, 0.7444], ["Sn", 0.657, 0.6359, 0.6479], ["O", 0.0184, 0.1983, 0.6843], ["O", 0.5714, 0.9633, 0.6665], ["O", 0.5367, 0.0408, 0.9586], ["Sn", 0.9925, 0.3099, 0.6498], ["O", 0.3266, 0.1058, 0.668], ["O", 0.4571, 0.7295, 0.9118], ["O", 0.7889, 0.6779, 0.6882], ["O", 0.1639, 0.3594, 0.6235], ["O", 0.7523, 0.9913, 0.9127], ["Al", 0.729, 0.3207, 0.8794], ["N", 0.5108, 0.7508, 0.7717], ["O", 0.9335, 0.533, 0.7123], ["Sn", 0.0936, 0.3475, 0.7741], ["N", 0.1714, 0.8504, 0.9612], ["O", 0.2325, 0.4604, 0.9175], ["O", 0.4309, 0.1658, 0.831], ["Al", 0.1718, 0.4954, 0.9493], ["Al", 0.9907, 0.3965, 0.8714], ["Al", 0.6381, 0.5185, 0.9435], ["O", 0.2214, 0.6235, 0.7347], ["Al", 0.8238, 0.3419, 0.9381], ["Al", 0.4988, 0.3138, 0.8005], ["N", 0.6583, 0.8553, 0.96]]}, "structure_after_r2scan": {"lattice_angstrom": [[9.567, 5.524, 0.0], [-9.567, 5.524, 0.0], [0.0, 0.0, 47.949]], "sites_fractional": [["Ga", 0.9983, 0.4916, 0.5863], ["Ga", 0.1705, 0.8318, 0.5858], ["Ga", 0.003, 0.9955, 0.5849], ["Ga", 0.1666, 0.3311, 0.5849], ["Ga", 0.335, 0.6628, 0.5862], ["Ga", 0.33, 0.1624, 0.582], ["Ga", 0.4983, 0.496, 0.5837], ["Ga", 0.6682, 0.8257, 0.5847], ["Ga", 0.5038, 0.0006, 0.5829], ["Ga", 0.6604, 0.3244, 0.5834], ["Ga", 0.8316, 0.6576, 0.5877], ["Ga", 0.8366, 0.1587, 0.5867], ["N", 0.1643, 0.6617, 0.573], ["N", 0.335, 0.9973, 0.5706], ["N", 0.1631, 0.1638, 0.5708], ["N", 0.3327, 0.4967, 0.5712], ["N", 0.5031, 0.8313, 0.5718], ["N", 0.4976, 0.3293, 0.5707], ["N", 0.6677, 0.6598, 0.5716], ["N", 0.8353, 0.9942, 0.5717], ["N", 0.6732, 0.1646, 0.5715], ["N", 0.832, 0.4926, 0.5725], ["N", 0.9999, 0.8263, 0.5731], ["N", 0.9981, 0.3271, 0.5721], ["Ga", 0.1661, 0.6659, 0.5318], ["Ga", 0.3332, 0.9991, 0.5303], ["Ga", 0.1654, 0.1666, 0.5305], ["Ga", 0.333, 0.4998, 0.5309], ["Ga", 0.5005, 0.8325, 0.5311], ["Ga", 0.4999, 0.3334, 0.5302], ["Ga", 0.6674, 0.666, 0.5311], ["Ga", 0.8337, 0.9997, 0.5311], ["Ga", 0.6685, 0.1666, 0.5308], ["Ga", 0.8338, 0.4999, 0.5315], ["Ga", 0.9997, 0.8319, 0.5317], ["Ga", 0.9993, 0.3325, 0.5314], ["N", 0.0, 0.5, 0.5176], ["N", 0.1667, 0.8333, 0.5176], ["N", 0.0, 0.0, 0.5176], ["N", 0.1667, 0.3333, 0.5176], ["N", 0.3333, 0.6667, 0.5176], ["N", 0.3333, 0.1667, 0.5176], ["N", 0.5, 0.5, 0.5176], ["N", 0.6667, 0.8333, 0.5176], ["N", 0.5, 0.0, 0.5176], ["N", 0.6667, 0.3333, 0.5176], ["N", 0.8333, 0.6667, 0.5176], ["N", 0.8333, 0.1667, 0.5176], ["Ga", 0.0, 0.5, 0.4768], ["Ga", 0.1667, 0.8333, 0.4768], ["Ga", 0.0, 0.0, 0.4768], ["Ga", 0.1667, 0.3333, 0.4768], ["Ga", 0.3333, 0.6667, 0.4768], ["Ga", 0.3333, 0.1667, 0.4768], ["Ga", 0.5, 0.5, 0.4768], ["Ga", 0.6667, 0.8333, 0.4768], ["Ga", 0.5, 0.0, 0.4768], ["Ga", 0.6667, 0.3333, 0.4768], ["Ga", 0.8333, 0.6667, 0.4768], ["Ga", 0.8333, 0.1667, 0.4768], ["N", 0.1667, 0.6667, 0.4635], ["N", 0.3333, 1.0, 0.4635], ["N", 0.1667, 0.1667, 0.4635], ["N", 0.3333, 0.5, 0.4635], ["N", 0.5, 0.8333, 0.4635], ["N", 0.5, 0.3333, 0.4635], ["N", 0.6667, 0.6667, 0.4635], ["N", 0.8333, 1.0, 0.4635], ["N", 0.6667, 0.1667, 0.4635], ["N", 0.8333, 0.5, 0.4635], ["N", 0.0, 0.8333, 0.4635], ["N", 1.0, 0.3333, 0.4635], ["Ga", 0.1667, 0.6667, 0.4227], ["Ga", 0.3333, 1.0, 0.4227], ["Ga", 0.1667, 0.1667, 0.4227], ["Ga", 0.3333, 0.5, 0.4227], ["Ga", 0.5, 0.8333, 0.4227], ["Ga", 0.5, 0.3333, 0.4227], ["Ga", 0.6667, 0.6667, 0.4227], ["Ga", 0.8333, 1.0, 0.4227], ["Ga", 0.6667, 0.1667, 0.4227], ["Ga", 0.8333, 0.5, 0.4227], ["Ga", 0.0, 0.8333, 0.4227], ["Ga", 1.0, 0.3333, 0.4227], ["N", 0.0, 0.5, 0.4093], ["N", 0.1667, 0.8333, 0.4093], ["N", 0.0, 0.0, 0.4093], ["N", 0.1667, 0.3333, 0.4093], ["N", 0.3333, 0.6667, 0.4093], ["N", 0.3333, 0.1667, 0.4093], ["N", 0.5, 0.5, 0.4093], ["N", 0.6667, 0.8333, 0.4093], ["N", 0.5, 0.0, 0.4093], ["N", 0.6667, 0.3333, 0.4093], ["N", 0.8333, 0.6667, 0.4093], ["N", 0.8333, 0.1667, 0.4093], ["Ga", 0.0, 0.5, 0.3685], ["Ga", 0.1667, 0.8333, 0.3685], ["Ga", 0.0, 0.0, 0.3685], ["Ga", 0.1667, 0.3333, 0.3685], ["Ga", 0.3333, 0.6667, 0.3685], ["Ga", 0.3333, 0.1667, 0.3685], ["Ga", 0.5, 0.5, 0.3685], ["Ga", 0.6667, 0.8333, 0.3685], ["Ga", 0.5, 0.0, 0.3685], ["Ga", 0.6667, 0.3333, 0.3685], ["Ga", 0.8333, 0.6667, 0.3685], ["Ga", 0.8333, 0.1667, 0.3685], ["N", 0.1667, 0.6667, 0.3551], ["N", 0.3333, 1.0, 0.3551], ["N", 0.1667, 0.1667, 0.3551], ["N", 0.3333, 0.5, 0.3551], ["N", 0.5, 0.8333, 0.3551], ["N", 0.5, 0.3333, 0.3551], ["N", 0.6667, 0.6667, 0.3551], ["N", 0.8333, 1.0, 0.3551], ["N", 0.6667, 0.1667, 0.3551], ["N", 0.8333, 0.5, 0.3551], ["N", 0.0, 0.8333, 0.3551], ["N", 1.0, 0.3333, 0.3551], ["H", 0.3333, 1.0, 0.3339], ["H", 0.1667, 0.1667, 0.3339], ["H", 0.3333, 0.5, 0.3339], ["H", 0.5, 0.8333, 0.3339], ["H", 0.6667, 0.6667, 0.3339], ["H", 0.6667, 0.1667, 0.3339], ["H", 0.8333, 0.5, 0.3339], ["H", 0.0, 0.8333, 0.3339], ["H", 1.0, 0.3333, 0.3339], ["Ga", 0.9994, 0.5042, 0.9964], ["Ga", 0.1693, 0.8379, 0.9976], ["Ga", 0.9982, 0.0024, 0.004], ["Ga", 0.1652, 0.3361, 0.0042], ["Ga", 0.3323, 0.6703, 0.0012], ["Ga", 0.334, 0.1708, 0.0007], ["Ga", 0.4992, 0.5074, 0.0014], ["Ga", 0.6682, 0.8409, 0.0001], ["Ga", 0.5015, 0.0073, 0.9976], ["Ga", 0.6693, 0.3419, 0.9985], ["Ga", 0.8314, 0.6682, 0.0007], ["Ga", 0.8337, 0.1755, 0.998], ["N", 0.1649, 0.669, 0.0125], ["N", 0.3362, 0.0042, 0.0129], ["N", 0.1678, 0.1694, 0.0147], ["N", 0.3329, 0.5038, 0.0147], ["N", 0.4988, 0.8392, 0.0126], ["N", 0.5009, 0.3399, 0.0131], ["N", 0.6675, 0.6736, 0.0142], ["N", 0.8321, 0.0081, 0.014], ["N", 0.6674, 0.1729, 0.0124], ["N", 0.8369, 0.5052, 0.013], ["N", 0.9993, 0.8346, 0.0134], ["N", 0.997, 0.3383, 0.0138], ["Ga", 0.1652, 0.6664, 0.0533], ["Ga", 0.3341, 0.9998, 0.0535], ["Ga", 0.1676, 0.167, 0.0551], ["Ga", 0.3339, 0.501, 0.055], ["Ga", 0.4999, 0.8349, 0.0537], ["Ga", 0.5008, 0.3341, 0.0538], ["Ga", 0.6674, 0.668, 0.0544], ["Ga", 0.8323, 0.0015, 0.0543], ["Ga", 0.6668, 0.1673, 0.0532], ["Ga", 0.8344, 0.5003, 0.0535], ["Ga", 0.0001, 0.8324, 0.0541], ["Ga", 0.9977, 0.3339, 0.054], ["N", 0.0, 0.5, 0.0675], ["N", 0.1667, 0.8333, 0.0675], ["N", 0.0, 0.0, 0.0675], ["N", 0.1667, 0.3333, 0.0675], ["N", 0.3333, 0.6667, 0.0675], ["N", 0.3333, 0.1667, 0.0675], ["N", 0.5, 0.5, 0.0675], ["N", 0.6667, 0.8333, 0.0675], ["N", 0.5, 0.0, 0.0675], ["N", 0.6667, 0.3333, 0.0675], ["N", 0.8333, 0.6667, 0.0675], ["N", 0.8333, 0.1667, 0.0675], ["Ga", 0.0, 0.5, 0.1083], ["Ga", 0.1667, 0.8333, 0.1083], ["Ga", 0.0, 0.0, 0.1083], ["Ga", 0.1667, 0.3333, 0.1083], ["Ga", 0.3333, 0.6667, 0.1083], ["Ga", 0.3333, 0.1667, 0.1083], ["Ga", 0.5, 0.5, 0.1083], ["Ga", 0.6667, 0.8333, 0.1083], ["Ga", 0.5, 0.0, 0.1083], ["Ga", 0.6667, 0.3333, 0.1083], ["Ga", 0.8333, 0.6667, 0.1083], ["Ga", 0.8333, 0.1667, 0.1083], ["N", 0.1667, 0.6667, 0.1217], ["N", 0.3333, 1.0, 0.1217], ["N", 0.1667, 0.1667, 0.1217], ["N", 0.3333, 0.5, 0.1217], ["N", 0.5, 0.8333, 0.1217], ["N", 0.5, 0.3333, 0.1217], ["N", 0.6667, 0.6667, 0.1217], ["N", 0.8333, 1.0, 0.1217], ["N", 0.6667, 0.1667, 0.1217], ["N", 0.8333, 0.5, 0.1217], ["N", 0.0, 0.8333, 0.1217], ["N", 1.0, 0.3333, 0.1217], ["Ga", 0.1667, 0.6667, 0.1625], ["Ga", 0.3333, 1.0, 0.1625], ["Ga", 0.1667, 0.1667, 0.1625], ["Ga", 0.3333, 0.5, 0.1625], ["Ga", 0.5, 0.8333, 0.1625], ["Ga", 0.5, 0.3333, 0.1625], ["Ga", 0.6667, 0.6667, 0.1625], ["Ga", 0.8333, 1.0, 0.1625], ["Ga", 0.6667, 0.1667, 0.1625], ["Ga", 0.8333, 0.5, 0.1625], ["Ga", 0.0, 0.8333, 0.1625], ["Ga", 1.0, 0.3333, 0.1625], ["N", 0.0, 0.5, 0.1758], ["N", 0.1667, 0.8333, 0.1758], ["N", 0.0, 0.0, 0.1758], ["N", 0.1667, 0.3333, 0.1758], ["N", 0.3333, 0.6667, 0.1758], ["N", 0.3333, 0.1667, 0.1758], ["N", 0.5, 0.5, 0.1758], ["N", 0.6667, 0.8333, 0.1758], ["N", 0.5, 0.0, 0.1758], ["N", 0.6667, 0.3333, 0.1758], ["N", 0.8333, 0.6667, 0.1758], ["N", 0.8333, 0.1667, 0.1758], ["Ga", 0.0, 0.5, 0.2167], ["Ga", 0.1667, 0.8333, 0.2167], ["Ga", 0.0, 0.0, 0.2167], ["Ga", 0.1667, 0.3333, 0.2167], ["Ga", 0.3333, 0.6667, 0.2167], ["Ga", 0.3333, 0.1667, 0.2167], ["Ga", 0.5, 0.5, 0.2167], ["Ga", 0.6667, 0.8333, 0.2167], ["Ga", 0.5, 0.0, 0.2167], ["Ga", 0.6667, 0.3333, 0.2167], ["Ga", 0.8333, 0.6667, 0.2167], ["Ga", 0.8333, 0.1667, 0.2167], ["N", 0.1667, 0.6667, 0.23], ["N", 0.3333, 1.0, 0.23], ["N", 0.1667, 0.1667, 0.23], ["N", 0.3333, 0.5, 0.23], ["N", 0.5, 0.8333, 0.23], ["N", 0.5, 0.3333, 0.23], ["N", 0.6667, 0.6667, 0.23], ["N", 0.8333, 1.0, 0.23], ["N", 0.6667, 0.1667, 0.23], ["N", 0.8333, 0.5, 0.23], ["N", 0.0, 0.8333, 0.23], ["N", 1.0, 0.3333, 0.23], ["H", 0.3333, 1.0, 0.2513], ["H", 0.1667, 0.1667, 0.2513], ["H", 0.3333, 0.5, 0.2513], ["H", 0.5, 0.8333, 0.2513], ["H", 0.6667, 0.6667, 0.2513], ["H", 0.6667, 0.1667, 0.2513], ["H", 0.8333, 0.5, 0.2513], ["H", 0.0, 0.8333, 0.2513], ["H", 1.0, 0.3333, 0.2513], ["N", 0.6903, 0.1565, 0.8631], ["N", 0.2773, 0.9381, 0.7319], ["Al", 0.6779, 0.0167, 0.9441], ["N", 0.8672, 0.6238, 0.8009], ["Sn", 0.8351, 0.8334, 0.9405], ["Al", 0.3453, 0.9972, 0.7685], ["O", 0.1446, 0.3318, 0.9655], ["O", 0.3018, 0.1602, 0.6199], ["N", 0.9743, 0.2061, 0.8689], ["O", 0.9923, 0.0178, 0.9652], ["Al", 0.3184, 0.504, 0.6427], ["Al", 0.9124, 0.8523, 0.6894], ["Al", 0.0408, 0.4925, 0.7328], ["O", 0.3426, 0.3776, 0.6642], ["O", 0.0887, 0.3463, 0.8163], ["Al", 0.3297, 0.2378, 0.8407], ["O", 0.7066, 0.8809, 0.8637], ["Sn", 0.5026, 0.2003, 0.937], ["Sn", 0.1606, 0.2907, 0.8909], ["Al", 0.7083, 0.8802, 0.8262], ["N", 0.9354, 0.3896, 0.7662], ["Al", 0.0089, 0.1752, 0.951], ["O", 0.344, 0.0807, 0.9118], ["Al", 0.1782, 0.0016, 0.641], ["Al", 0.4687, 0.5557, 0.8012], ["Al", 0.1968, 0.5306, 0.8289], ["N", 0.5403, 0.0312, 0.7618], ["Sn", 0.6837, 0.235, 0.7566], ["N", 0.8379, 0.1266, 0.6274], ["O", 0.8973, 0.423, 0.8455], ["N", 0.9568, 0.7365, 0.8224], ["O", 0.5178, 0.0162, 0.6215], ["Sn", 0.7706, 0.6293, 0.8435], ["Al", 0.5034, 0.686, 0.9462], ["O", 0.801, 0.6566, 0.9616], ["O", 0.1598, 0.1437, 0.8246], ["O", 0.3038, 0.4772, 0.7726], ["O", 0.6218, 0.2931, 0.6223], ["Al", 0.6088, 0.9148, 0.7489], ["O", 0.5309, 0.3984, 0.9185], ["N", 0.2394, 0.2121, 0.7207], ["O", 0.514, 0.5421, 0.9628], ["O", 0.7132, 0.8196, 0.6221], ["Al", 0.3354, 0.591, 0.8906], ["O", 0.1471, 0.9273, 0.7845], ["O", 0.7921, 0.6845, 0.7466], ["Sn", 0.2144, 0.0306, 0.7045], ["Sn", 0.9827, 0.1186, 0.7269], ["Al", 0.6724, 0.108, 0.6447], ["O", 0.4837, 0.4859, 0.6228], ["Sn", 0.3699, 0.8393, 0.6423], ["Sn", 0.1755, 0.0095, 0.9362], ["O", 0.7877, 0.2763, 0.6635], ["Sn", 0.8903, 0.4529, 0.805], ["Sn", 0.4344, 0.3414, 0.7449], ["Al", 0.1258, 0.779, 0.804], ["N", 0.6178, 0.3399, 0.7289], ["Al", 0.5154, 0.4459, 0.8846], ["O", 0.7861, 0.0446, 0.7377], ["Sn", 0.4467, 0.2913, 0.647], ["O", 0.6234, 0.4328, 0.6669], ["N", 0.815, 0.6226, 0.627], ["N", 0.1861, 0.5001, 0.8666], ["O", 0.2115, 0.8737, 0.6239], ["Al", 0.4344, 0.7938, 0.7991], ["O", 0.4201, 0.3936, 0.8219], ["N", 0.3643, 0.1813, 0.7757], ["O", 0.57, 0.9255, 0.8198], ["O", 0.371, 0.6328, 0.8185], ["O", 0.1105, 0.6044, 0.8089], ["Sn", 0.7914, 0.4425, 0.6441], ["O", 0.7985, 0.9056, 0.6735], ["O", 0.0757, 0.9227, 0.6721], ["O", 0.0666, 0.1528, 0.7694], ["N", 0.5558, 0.4775, 0.7771], ["O", 0.3137, 0.8546, 0.7949], ["O", 0.3316, 0.1698, 0.9622], ["O", 0.6702, 0.2341, 0.9143], ["N", 0.6678, 0.7, 0.8144], ["O", 0.6629, 0.6875, 0.9187], ["Al", 0.852, 0.9703, 0.6379], ["O", 0.3329, 0.2984, 0.8749], ["N", 0.6649, 0.448, 0.8663], ["Al", 0.7752, 0.0626, 0.877], ["O", 0.5283, 0.6682, 0.6677], ["O", 0.9621, 0.4487, 0.6251], ["N", 0.6763, 0.365, 0.9592], ["N", 0.8429, 0.1804, 0.9556], ["N", 0.512, 0.8024, 0.7173], ["O", 0.3327, 0.6378, 0.9624], ["O", 0.9932, 0.948, 0.7196], ["Al", 0.0109, 0.1698, 0.8321], ["Sn", 0.767, 0.542, 0.7195], ["Sn", 0.3366, 0.8152, 0.7141], ["N", 0.6734, 0.292, 0.7987], ["O", 0.4047, 0.4946, 0.7221], ["Sn", 0.0763, 0.7005, 0.9283], ["O", 0.0776, 0.3458, 0.7289], ["O", 0.9003, 0.3952, 0.9003], ["O", 0.0155, 0.9944, 0.6246], ["Sn", 0.2313, 0.3646, 0.6979], ["N", 0.008, 0.4952, 0.9555], ["O", 0.0961, 0.1568, 0.9216], ["Al", 0.6071, 0.8341, 0.6838], ["O", 0.176, 0.4713, 0.6705], ["O", 0.8592, 0.0374, 0.8187], ["N", 0.3465, 0.6655, 0.6247], ["O", 0.4894, 0.5911, 0.8773], ["Sn", 0.5987, 0.123, 0.8269], ["O", 0.2649, 0.8042, 0.6766], ["N", 0.9937, 0.8527, 0.9162], ["Al", 0.1747, 0.0954, 0.7881], ["Al", 0.6136, 0.7765, 0.8935], ["Al", 0.7279, 0.6405, 0.7808], ["Al", 0.3984, 0.6228, 0.7446], ["Sn", 0.661, 0.6325, 0.648], ["O", 0.0236, 0.1961, 0.6834], ["O", 0.5779, 0.9576, 0.6662], ["O", 0.5365, 0.0363, 0.9584], ["Sn", 0.9975, 0.3077, 0.6499], ["O", 0.3314, 0.103, 0.6675], ["O", 0.4528, 0.7345, 0.9122], ["O", 0.7965, 0.6727, 0.6872], ["O", 0.1669, 0.3587, 0.623], ["O", 0.7141, 0.9745, 0.9098], ["Al", 0.7297, 0.3247, 0.8808], ["N", 0.5171, 0.7501, 0.7711], ["O", 0.9387, 0.5325, 0.7125], ["Sn", 0.1005, 0.3482, 0.7743], ["N", 0.1697, 0.848, 0.9593], ["O", 0.2406, 0.4615, 0.9172], ["O", 0.4392, 0.1718, 0.8301], ["Al", 0.1754, 0.4905, 0.9495], ["Al", 0.9938, 0.396, 0.8707], ["Al", 0.6405, 0.5102, 0.9458], ["O", 0.2273, 0.6214, 0.7341], ["Al", 0.8298, 0.3418, 0.9388], ["Al", 0.5065, 0.3164, 0.8004], ["N", 0.6641, 0.8515, 0.9602]]}, "definitions": "The barrier for holes is the channel's valence edge less the insulator's, and that for electrons is the insulator's conduction edge less the channel's. By our own rule, the glass's valence edge passes over one filled level for every 20 anions, which in oxides usually puts it 0.2 to 0.7 eV under the highest, and with nitrogen can put it further. Its conduction edge passes over up to as many empty levels that are spread over fewer than ten atoms.", "notes_on_the_results": {"known_limit": "Against 12 measured cases on GaN and SiC, ten of this method's conduction edges were within about 0.8 eV, as often high as low. MgO's was about 3 eV too low, and that of an oxide of Al and Ti 1.5 eV too high. So a change in the barrier for electrons between insulators was no better than predicting none. ", "why_null": "Most of this design's stacks have no gap, so charge can cross their interfaces and pin the line-up. The mean barriers are left null, as are those of each stack with no gap."}, "run_times": ["r²SCAN and HSE06 on the channel's crystal (4 atoms): 11 s on 16 vCPUs (Intel Xeon).", "melt, quench and vibrations of the glass with PET-MAD, 6 runs (124 atoms): 1,227 to 1,915 s each on 4 vCPUs (AMD EPYC, Intel Xeon).", "r²SCAN relaxation of the glass in the DFT code, 6 runs (124 atoms): 236 to 917 s each on 16 vCPUs (Intel Xeon).", "levels of the glass in the DFT code, once with HSE06 and twice with dielectric-dependent PBE0, 6 runs (124 atoms): 393 to 1,036 s each on 16 vCPUs (Intel Xeon).", "melt and quench of the insulator on the channel with PET-MAD, 10 runs (307 atoms): 857 to 1,522 s each on 16 vCPUs (AMD EPYC, Intel Xeon).", "r²SCAN relaxation of the stack in the DFT code, 10 runs (397 atoms): 455 to 1,430 s each on 16 vCPUs (Intel Xeon)."]}